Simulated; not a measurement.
{"film": "Cu", "face": "Cu(111)", "precursor": "[Cu(iPr-amd)]2", "co_reactants": ["O3"], "abbreviations": {"HiPr-amd": "N,N'-diisopropylacetamidine, C8H18N2", "iPr-amd": "N,N'-diisopropylacetamidinate, C8H17N2"}, "about": "A calculated cycle of thermal atomic layer deposition (ALD), in growth on one face of the film itself, so it says nothing of nucleation on another material. Its values are calculated, and use a measurement only where they say so. The precursor and the process may never have been tried, and volatility wasn't calculated. * marks an adsorbed species, (g) a gas and (s) a solid. Formulas show which atoms are joined, and no multiple bonds.", "caveat": "In rev-vdW-DF2's tests of this slab with Cl, CO and an adatom, a finer k-mesh than the energies' moved an energy of adsorption by up to 0.02 eV (1.4%), a wider cell (where the site was the same) by 0.03 eV (2.2%), and more held layers by 0.04 eV (3.0%), where the percentages are of those energies' mean size.", "series": ["Thermal ALD on Cu(111) with O3, in which the metal's precursor changes", "Thermal ALD on Cu(111) from [Cu(iPr-amd)]2, in which the co-reactant changes", "Thermal ALD from [Cu(iPr-amd)]2 and O3, in which the film or its face changes"], "conditions": "[Cu(iPr-amd)]2 at 10 Pa for 2 s, then O3 at 100 Pa for 10 s, each followed by 5 s in vacuum. Single Cu(iPr-amd) units are in equilibrium with larger molecules, which are taken to land as such units with no barrier.", "method": {"slab": "The slab was cut from the crystal at rev-vdW-DF2's lattice (a = 3.608 Å), and is 6.2 Å thick, with its lowest 50% of atoms held.", "dft": "Plane-wave PAW DFT in our DFT code. Each adsorbed fragment and each step was calculated alone on a slab about 11 to 14 Å wide. Learned potentials proposed poses and paths, and rev-vdW-DF2 gave the structures and the adsorbates' harmonic vibrations. r²SCAN+rVV10, optB88-vdW and RPBE are single points on those. optB88-vdW is close kin to rev-vdW-DF2, so their agreement shows little. RPBE has no dispersion, and can leave a molecule unbound on those structures, which acts as a false barrier to its landing, so its kinetics means little for bulky precursors.", "network": "The steps were listed by rule: the loss of each ligand, the scissions of small fragments, chosen transfers of H and of ligands, and the ways to volatile products. A step outside that list may be faster. A metal complex or silane that any of our cycles doses is taken only in the pose in which it lands, even where a step makes it on the face. Some have a form that is lower by 0.2 to about 2 eV, so such a step can be far too slow. A larger ligand breaks down only by the one or two routes that a rough search with the learned potential PET-MAD found easiest, and takes H in one order. That choice matters: for one Ru precursor, adding other cycles' carbon fragments cut the growth 7 to 600 times, and the precursor's own deposition thousands of times.", "rates": "Harmonic transition-state theory, on the adsorbates' own modes less a saddle's lowest, with those under 50 cm⁻¹ raised to that, and ideal gases with their full entropy. There's no tunnelling, and equivalent paths count once. Diffusion and a molecule's landing in its adsorbed state are assumed to have no barrier. An atom joins or leaves a solid, with no barrier, as a bare adatom. On a flat face a lone one usually lies well above the solid, so the last ligand may leave more easily at a real step or island. A metal atom can also do so with one of the face's O, as at a kink, and in a further run with one halogen. Either can give etching, which may or may not be real. Where DFT's layers of a compound film's own elements, or of Al or Zn, gather into islands, atoms also pass straight between those and the solids, which can speed etching as well as growth, though a step's values are a lone adatom's. Other atoms first have to leave theirs.", "simulation": "Our own mean-field rate equations, with 15 sites a nm² and nothing fitted to measurements, ran from the clean face for up to 100 cycles. Residues can go on building up for thousands, so even a growth that isn't marked as still changing may later fall, or stop. By-products never return, one with a metal, Si or B but no C or H leaves no faster than its vapour pressure in that functional allows (where it isn't also a reactant, and the calculated solids and 100 Pa of O2 can make it up; RPBE's is often many powers of ten above the others', and can give false etching), and the face keeps its structure. In a cycle, residues stay on top and block the face, and a solid that their chemical potentials favour is only noted. The precursor was also run by itself, on the steps that all its cycles on this face share, and once more with its metal's carbides, nitrides, oxides and phosphides free to grow and one atomic layer of the film within reach. Any carbon of its own can also become graphite, with no barrier, in a third such run, and in no other. In those three its own O, and its N except on a nitride, are crowded as its other fragments are. No other solid has a surface of its own, so the model can miss the growth of an oxide that ends a real window. The cycles ended sooner only where they repeated exactly, or were very slow to integrate. Any others are marked as still changing if their deposit varied by over 5% plus 0.005 atoms a nm² in the last 30, unless they swing. A swing's mean can depend on the time steps. Bare foreign adatoms that are under 1e-20 a site name no solid, unless the face also holds islands of them, or bare carbon chains.", "crowding": "A fragment's binding weakens as in DFT's layers of it, or of one with the same two or more atoms other than H, and steeply beyond the densest, which a small cell can make too sharp for a large ligand. Any other, and NH3, is raised by the layer's spreading pressure times its van der Waals footprint, and if it's volatile by at most its binding. Any attraction in DFT's layers is left out, unless single atoms gather into islands. A gas with a calculated vapour pressure counts as volatile above 1e-4 Pa, a sharp switch that can itself start or stop the growth. Only this cycle's own layers lend their curves, so another cycle on this face may crowd the same fragment differently. A molecule that may lie on top of the layer takes almost no room, so one that evaporates slowly can pile up past a layer. A metal complex's saddle is raised as its reactants are, and any other by the mean of its two sides. There are no hydrogen bonds between unlike species, so NH3 and H2O are hindered too much. In 5678 of our rev-vdW-DF2 calculations of a fragment or a saddle in a layer of another, made after this rule was chosen, the mean rise was 0.52 eV, and 0.80 eV by this rule, whose mean error was 0.50 eV (77% of the rises' mean size). 40% of those layers were of O, CO, Cl or F, and 75% on pure metals. A full layer can jam, since a step's products need their whole size in it, which can give a false lack of growth. Growth can be very sensitive to those sizes: making one residue 7% smaller cut one cycle's a hundredfold, and giving fragments that differ only in H their own sizes, in place of one, moved some onsets by over 200 K, in several functionals alike. The model also assumes that H crowds only H, that bare metal atoms crowd only each other, that a co-reactant's own O, N, halogen, Si, B, Al or Zn species crowd only each other (but for O beside a halide or oxide precursor), and that all the rest crowd each other. In DFT's layers those groups do crowd each other. The assumption stands in for a real layer's defects and for reactions on top of it, so the groups' amounts can add up to more than a real face holds. One further run has a single group. Where a layer was calculated in two cells, and its lone fragment binds more strongly in the wider one than in the narrower, that gain is left out, as is any smaller repulsion."}, "checks_against_measurements": ["This model missed our pass mark against published processes (70% of each outcome right, and temperatures within 50 K, better than guessing their median and 75% in order). So did an earlier version, whose cases guided its changes. It ran at its own doses, on flat faces, and is fitted to no case, but wasn't built blind to any. Growth counted, self-limited or not, at any temperature that the paper tried, unless one foreign solid stayed favoured. The figures are rev-vdW-DF2's. Its new cases are too few for a pass. Of 6 processes that grew the metal, it grew it in 3, but all of those are just old cases with one more dose. In 6 that grew an oxide or a nitride, it grew no metal, but nothing else either. For 7 precursors, its temperatures of decomposition were a mean 219 K from the published ones (42% of the absolute temperature; +162 K with its sign), or 120 K (23%; +40 K) if their carbon can become graphite, against 85 K for guessing their median. Many of the published ones are only upper bounds, and one is disputed. On the old cases, which are no test of the changes, it grew the metal in 19 of the 24 that did (RPBE in 4, and rev-vdW-DF2 in 2 if every adsorbate crowds every other), and wrongly in 3 of the 11 that didn't. It was off by 78 K (16%; +58 K) in 18 lowest reported temperatures of growth, against 47 K for guessing, and by 267 K (50%; +255 K) in 8 of decomposition, or 126 K (24%; +37 K) with graphite, against 86 K. Temperatures outside 50 to 650 °C count as those ends, and without graphite 9 of the 15 precursors didn't decompose below 650 °C. Most of the processes that grew the metal burn the ligands of Ru, Rh or Ir, and none confirms the model's growth from a chloride, or of a silicide or an aluminide.", "The model also missed our pass mark on published processes for Co, Cu, Ni, Pt, W and four nitrides, with no silicide or aluminide among them. They were listed beforehand, but the model was then changed after runs on closely related cycles, and a few weren't calculated. In rev-vdW-DF2 it grew the metal in 13 of 15 that did (7 if every adsorbate crowds every other, and 4 in RPBE), though two of those were only a Cu precursor's own decomposition. The count stayed at 13 until more of nitrogen's steps were added, which made it 14, but that came after these results had been seen, so the gain is no test. It grew the metal in just 2 of 12 more that had been set aside as poorer tests. It grew a conducting nitride in 2 of 10 that did, and only from 450 °C. Of 28 that gave an oxide, another nitride or nothing, it wrongly grew the conductor in 11 (4 with that crowding), and nothing in 14. With O₂ or O₃ as the only co-reactant, all 12 processes of Co, Cu, Ni and W really gave oxides, but it gave the metal in 7. It was off by a mean 122 K (23% of the absolute temperature; +89 K with its sign) in 11 lowest reported temperatures of growth, most of all on the nitrides, against 79 K for guessing their median. In 11 temperatures of decomposition, many only bounds and none on Cu or Ni, it was off by 264 K (51%; +264 K), or 135 K (26%; +84 K) with graphite, against 66 K. Those figures count as 650 °C the 2 that didn't grow below that, and the 7 that didn't decompose (1 with graphite).", "Against the tabulated enthalpies of 26 whole reactions of 12 precursors (halides, carbonyls and RuO₄), for each molecule of precursor, the mean absolute error was 1.57 eV (47% of the mean size) in rev-vdW-DF2, 1.59 (47%) in r²SCAN+rVV10, 1.94 (57%) in optB88-vdW and 1.76 (52%) in RPBE. Every one was too far uphill in every method, so the methods' spread doesn't show this error. VASP repeated three of them in all but RPBE, and was a further 0.05 to 0.36 eV uphill (2% to 13% of the error). In rev-vdW-DF2, 93 differences between them of over 0.3 eV (5.1 on average) were 15% off, and 95% had the right sign. So rev-vdW-DF2 missed our pass mark (0.5 eV and 15%). For 3 that burn two precursors' ligands, the mean absolute error was 5.53 eV (8.9% of the mean size) in rev-vdW-DF2, 4.46 (7.1%) in r²SCAN+rVV10, 5.67 (9.1%) in optB88-vdW and 4.88 (7.8%) in RPBE. So rev-vdW-DF2 missed our pass mark (the same).", "Against 15 barriers of small molecules on Ru, Rh, Ir and NiAl, derived from measurements (three are those of functionals that match molecular beams, one of them RPBE), the mean absolute error was 0.41 eV (46% of the mean size) in rev-vdW-DF2, 0.50 (55%) in r²SCAN+rVV10, 0.35 (39%) in optB88-vdW and 0.16 (18%) in RPBE. On average rev-vdW-DF2 put the 7 from the gas 0.56 eV (77%) too low, the 5 splittings on the surface 0.29 eV (31%) too low and the 3 recombinations 0.28 eV (22%) too high. In rev-vdW-DF2, 29 differences between them of over 0.2 eV (0.87 on average) were 58% off, and 86% had the right sign. So rev-vdW-DF2 missed our pass mark (0.2 eV and 25%, with differences under 50% off and 85% right in sign). RPBE met it. Trends between faces are barely tested. No measured case had a halogen, a precursor or a large ligand, or was on Mo or a silicide.", "Against 9 binding energies of H, O and small molecules on Ru, Rh and Ir, derived from measurements, the mean absolute error was 0.33 eV (29% of the mean size) in rev-vdW-DF2, 0.49 (43%) in r²SCAN+rVV10, 0.33 (29%) in optB88-vdW and 0.29 (25%) in RPBE. In rev-vdW-DF2, all of them were too strong. RPBE's error is mostly that of NH₃ and two alkanes, which it binds too weakly or not at all. In rev-vdW-DF2, 7 differences between them of over 0.2 eV (0.61 on average) were 25% off, and 100% had the right sign. So rev-vdW-DF2 missed our pass mark (0.2 eV and 25%, with differences under 50% off and 85% right in sign). Trends between faces are barely tested. No measured case had a halogen, a precursor or a large ligand, or was on Mo or a compound."], "this_network": {"fragments": 148, "steps": {"with a saddle": 270, "with no saddle on their lowest proposed path": 1, "with an estimated top": 1}, "layers": 17}, "how_steps_are_given": "Each functional's list is the reaction energy and the barrier (electronic, in eV), and log10 of the rate constant per second at 200, 300 and 400 °C. All are for the bare face, and count from reactants that lie apart, so crowding changes them. A rate is the constant times each reactant's coverage, and a landing's is for one site at its dose's pressure. The bonds and the prefactor are rev-vdW-DF2's, and the prefactor goes with the electronic barrier at 300 °C. The lists of fastest steps rank only scissions, chosen transfers and desorption, and not additions or most other reverse steps, which may be faster.", "cycle": {"simulation": "rev-vdW-DF2's at 175 °C", "outcome": "unlimited growth, with solid C favoured", "its last cycle's balance for each Cu atom, to two figures, without traces but with side reactions, which an endless supply of gas can make huge": "0.5 [Cu(iPr-amd)]2(g) + 54000 O3(g) → Cu(s) + 0.38 HiPr-amd(g) + 0.6 CH3CH(CH3)NC(CH3)NC(CH3)CH3(g) + 0.061 CO2(g) + 82000 O2(g) + 0.16 H2O(g)", "route": "One closed route along that cycle's net flows, for one unit of Cu. Others run beside it, so its net reaction needn't be the balance. On balance this route takes up no O3.", "net": {"reaction": "1/2 [Cu(iPr-amd)]2(g) → Cu(s) + 1/2 HiPr-amd(g) + 1/2 CH3CH(CH3)NC(CH3)NC(CH3)CH3(g)", "electronic energy, and free energy at 200, 300 and 400 °C with each gas at 1 bar, in eV": {"rev-vdW-DF2": [-0.09, -0.66, -0.77, -0.88], "r²SCAN+rVV10": [-0.15, -0.72, -0.83, -0.95], "optB88-vdW": [-0.02, -0.59, -0.7, -0.81], "RPBE": [-0.32, -0.89, -1.0, -1.11]}, "agreement": "The functionals agree on the sign at 300 °C, where they differ by up to 0.30 eV, or 36% of its mean size.", "by_other_methods": {"about": "Enthalpy at 298 K, partly from measurement. The gases and the solid's free atoms are in each method, in Gaussians, with rev-vdW-DF2's vibrations. The atoms condense by their elements' measured enthalpies of sublimation (CRC Handbook, 2000), and a compound forms from its elements in rev-vdW-DF2. It has no spin–orbit coupling, whose lowering of a heavy atom would put deposition further downhill. No rate or simulation uses it. Against the tabulated enthalpies of 12 reductions of gaseous halides and oxides by H₂, the mean absolute error was 0.46 eV (20% of the mean size) in ωB97M-V, 0.55 (23%) in ωB97M(2) and 0.35 (15%) in CCSD(T). So ωB97M-V missed our pass mark (0.5 eV and 15%). On the 26 reactions by which the slabs' methods were checked, the mean absolute error was 0.72 eV (21% of the mean size) in ωB97M-V, 0.85 (25%) in ωB97M(2) and 0.32 (9.4%) in CCSD(T). On the 3 that burn ligands, the mean absolute error was 1.68 eV (2.7% of the mean size) in ωB97M-V, 1.68 (2.7%) in ωB97M(2) and 0.32 (2.1%) in CCSD(T) (on the 1 that gave a value). No scored case had Rh or Ir.", "enthalpy_at_25_°C_eV": {"ωB97M-V": -0.06, "ωB97M(2)": 0.32}}}, "doses": [{"dose": "[Cu(iPr-amd)]2", "sum": "1/2 [Cu(iPr-amd)]2(g) → Cu(s) + 1/2 HiPr-amd(g) + 1/2 CH3CH(CH3)NC(CH3)NC(CH3)CH3(g)", "steps": [{"step": "[Cu(iPr-amd)]2(g) → 2 Cu(iPr-amd)*", "times": "1/2", "rev-vdW-DF2": [-1.48, 0.0, 3.6, 3.6, 3.5], "r²SCAN+rVV10": [-2.2, 0.0, 3.6, 3.6, 3.5], "optB88-vdW": [-1.76, 0.0, 3.6, 3.6, 3.5], "RPBE": [1.19, 1.19, -14.8, -12.5, -10.8]}, {"step": "Cu(iPr-amd)* → Cu* + iPr-amd*", "rev-vdW-DF2": [0.18, 0.39, 8.2, 8.9, 9.4], "r²SCAN+rVV10": [0.2, 0.37, 8.4, 9.0, 9.5], "optB88-vdW": [0.2, 0.4, 8.0, 8.8, 9.3], "RPBE": [0.36, 0.73, 4.5, 5.8, 6.8], "bonds_at_the_saddle": "Cu–N 3.59 Å", "log10_prefactor": 12.3}, {"step": "iPr-amd* → CH3CH(CH3)NC(CH3)NC(CH3)CH3* + H*", "times": "1/2", "rev-vdW-DF2": [0.65, 1.07, 3.3, 5.0, 6.3], "r²SCAN+rVV10": [0.49, 1.08, 3.2, 5.0, 6.2], "optB88-vdW": [0.74, 1.12, 2.8, 4.6, 5.9], "RPBE": [0.98, 1.2, 2.0, 3.9, 5.3], "bonds_at_the_saddle": "C–H 1.86 Å", "log10_prefactor": 14.5}, {"step": "iPr-amd* + H* → HiPr-amd*", "times": "1/2", "rev-vdW-DF2": [-0.19, 0.75, 5.6, 7.0, 8.0], "r²SCAN+rVV10": [0.04, 0.89, 4.2, 5.8, 7.0], "optB88-vdW": [-0.23, 0.8, 5.2, 6.6, 7.7], "RPBE": [-0.55, 0.78, 5.4, 6.8, 7.8], "bonds_at_the_saddle": "N–H 1.54 Å", "log10_prefactor": 13.6}, {"step": "HiPr-amd* → HiPr-amd(g)", "times": "1/2", "rev-vdW-DF2": [1.07, 1.07, 7.7, 9.5, 10.8], "r²SCAN+rVV10": [1.36, 1.36, 4.6, 6.9, 8.6], "optB88-vdW": [1.24, 1.24, 5.8, 8.0, 9.5], "RPBE": [-0.47, 0.0, 13.0, 13.1, 13.1], "log10_prefactor": 18.9}, {"step": "CH3CH(CH3)NC(CH3)NC(CH3)CH3* → CH3CH(CH3)NC(CH3)NC(CH3)CH3(g)", "times": "1/2", "rev-vdW-DF2": [1.03, 1.03, 9.4, 11.2, 12.4], "r²SCAN+rVV10": [1.54, 1.54, 3.9, 6.7, 8.6], "optB88-vdW": [1.11, 1.11, 8.5, 10.5, 11.8], "RPBE": [-1.11, 0.0, 13.0, 13.1, 13.1], "log10_prefactor": 20.2}, {"step": "Cu* → Cu(s)", "reaction_energy_eV": {"rev-vdW-DF2": -0.81, "r²SCAN+rVV10": -0.97, "optB88-vdW": -0.76, "RPBE": -0.7}}]}]}, "competing_reactions": {"fastest_steps_of_each_reactant_and_ligand": {"Cu(iPr-amd)*": [{"step": "Cu(iPr-amd)* → Cu* + iPr-amd*", "values": "as above"}, {"step": "Cu(iPr-amd)* + O* → Cu(CH3CH(CH3)NC(CH3)NC(CH3)CH3)* + OH*", "rev-vdW-DF2": [-0.63, 0.7, 7.6, 8.7, 9.5], "r²SCAN+rVV10": [-0.54, 0.88, 5.7, 7.1, 8.1], "optB88-vdW": [-0.59, 0.74, 7.2, 8.3, 9.1], "RPBE": [-1.11, 0.41, 10.7, 11.2, 11.6], "bonds_at_the_saddle": "C–H 1.28 Å, H–O 1.32 Å", "log10_prefactor": 14.8}, {"step": "Cu(iPr-amd)* → Cu(CH3CH(CH3)NC(CH3)NC(CH3)CH3)* + H*", "rev-vdW-DF2": [-0.06, 0.79, 6.9, 8.1, 8.9], "r²SCAN+rVV10": [-0.04, 0.82, 6.5, 7.8, 8.6], "optB88-vdW": [-0.01, 0.83, 6.4, 7.6, 8.5], "RPBE": [-0.53, 0.73, 7.5, 8.6, 9.3], "bonds_at_the_saddle": "C–H 1.62 Å", "log10_prefactor": 15.0}, {"step": "Cu(iPr-amd)* → Cu(iPr-amd)(g)", "rev-vdW-DF2": [2.94, 2.94, -11.4, -6.1, -2.4], "r²SCAN+rVV10": [3.56, 3.56, -18.1, -11.6, -7.1], "optB88-vdW": [3.12, 3.12, -13.3, -7.7, -3.8], "RPBE": [1.17, 1.17, 7.4, 9.4, 10.8], "log10_prefactor": 19.7}], "O3*": [{"step": "O3* → O2* + O*", "rev-vdW-DF2": [-1.63, 0.03, 12.7, 12.8, 12.8], "r²SCAN+rVV10": [-1.96, 0.07, 12.4, 12.5, 12.6], "optB88-vdW": [-1.66, 0.03, 12.8, 12.8, 12.8], "RPBE": [-1.41, 0.04, 12.6, 12.7, 12.7], "bonds_at_the_saddle": "O–O 1.64 Å", "log10_prefactor": 13.1}, {"step": "O3* → O3(g)", "rev-vdW-DF2": [2.43, 2.43, -8.5, -4.1, -1.1], "r²SCAN+rVV10": [3.0, 3.0, -14.6, -9.1, -5.3], "optB88-vdW": [2.55, 2.55, -9.8, -5.2, -2.0], "RPBE": [1.52, 1.52, 1.2, 3.9, 5.7], "log10_prefactor": 17.2}], "iPr-amd*": [{"step": "iPr-amd* + O* → CH3CH(CH3)NC(CH3)NC(CH3)CH3* + OH*", "rev-vdW-DF2": [0.08, 0.88, 4.9, 6.3, 7.3], "r²SCAN+rVV10": [-0.01, 1.01, 3.6, 5.2, 6.4], "optB88-vdW": [0.16, 0.92, 4.5, 6.0, 7.0], "RPBE": [0.41, 0.94, 4.4, 5.8, 6.9], "bonds_at_the_saddle": "C–H 1.42 Å, H–O 1.13 Å", "log10_prefactor": 14.1}, {"step": "iPr-amd* → CH3CH(CH3)NC(CH3)NC(CH3)CH3* + H*", "values": "as above"}]}, "the_precursor_alone": {"about": "One dose and purge of the precursor on the clean face at 400 °C, in rev-vdW-DF2's simulation.", "gases_given_off_less_taken_up_per_nm2": {"CH3CH(CH3)NC(CH3)NC(CH3)CH3(g)": 18000, "[Cu(iPr-amd)]2(g)": -10000, "H2(g)": 7600, "HiPr-amd(g)": 2800, "CH3CN(g)": 0.072, "CH3CCH(g)": 0.026, "CH4(g)": 0.018}, "left_on_each_nm2": {}, "one_of_its_routes": "[Cu(iPr-amd)]2(g) → 2 Cu(s) + 2 CH3CH(CH3)NC(CH3)NC(CH3)CH3(g) + H2(g)", "steps": [{"step": "[Cu(iPr-amd)]2(g) → 2 Cu(iPr-amd)*", "values": "as above"}, {"step": "Cu(iPr-amd)* → Cu* + iPr-amd*", "times": "2", "values": "as above"}, {"step": "iPr-amd* → CH3CH(CH3)NC(CH3)NC(CH3)CH3* + H*", "times": "2", "values": "as above"}, {"step": "CH3CH(CH3)NC(CH3)NC(CH3)CH3* → CH3CH(CH3)NC(CH3)NC(CH3)CH3(g)", "times": "2", "values": "as above"}, {"step": "2 H* → H2*", "rev-vdW-DF2": [0.37, 0.91, 4.5, 6.2, 7.4], "r²SCAN+rVV10": [0.67, 1.01, 3.6, 5.4, 6.7], "optB88-vdW": [0.27, 0.94, 4.3, 6.0, 7.2], "RPBE": [0.19, 0.94, 4.3, 6.0, 7.2], "bonds_at_the_saddle": "H–H 1.00 Å", "log10_prefactor": 14.2}, {"step": "H2* → H2(g)", "rev-vdW-DF2": [0.04, 0.04, 11.2, 11.1, 11.0], "r²SCAN+rVV10": [0.05, 0.05, 11.1, 11.1, 11.0], "optB88-vdW": [0.05, 0.05, 11.1, 11.0, 11.0], "RPBE": [-0.02, 0.0, 11.9, 11.6, 11.5], "log10_prefactor": 11.4}, {"step": "Cu* → Cu(s)", "times": "2", "values": "as above"}]}, "by_thermodynamics": {"about": "Each reactant's most favourable overall reaction by itself or with the film, whatever its rate, among the calculated solids and this network's gases, by rev-vdW-DF2's free energy at 300 °C.", "[Cu(iPr-amd)]2": {"reaction": "[Cu(iPr-amd)]2(g) → 2 Cu(s) + 15/2 C(s) + 2 N2(g) + 17/2 CH4(g)", "electronic energy, and free energy at 200, 300 and 400 °C with each gas at 1 bar, in eV": {"rev-vdW-DF2": [-4.0, -11.11, -12.42, -13.7], "r²SCAN+rVV10": [-4.18, -11.29, -12.59, -13.87], "optB88-vdW": [-4.13, -11.24, -12.54, -13.82], "RPBE": [-5.37, -12.48, -13.78, -15.06]}, "agreement": "The functionals agree on the sign at 300 °C, where they differ by up to 1.36 eV, or 11% of its mean size."}, "O3": {"reaction": "6 Cu(s) + O3(g) → 3 Cu2O(s)", "electronic energy, and free energy at 200, 300 and 400 °C with each gas at 1 bar, in eV": {"rev-vdW-DF2": [-5.54, -4.78, -4.64, -4.49], "r²SCAN+rVV10": [-6.23, -5.47, -5.32, -5.18], "optB88-vdW": [-6.18, -5.42, -5.28, -5.13], "RPBE": [-4.46, -3.7, -3.56, -3.41]}, "agreement": "The functionals agree on the sign at 300 °C, where they differ by up to 1.76 eV, or 37% of its mean size."}}, "decomposition_in_the_gas": {"method": "Single points in Gaussian bases in our DFT code, on PBE0-D3(BJ) structures, for the single steps that a search with the learned potential OrbMol-v2 found likeliest. Saddles have transition-state theory's rates, and bonds that break without one a ceiling, from rejoining at every collision. The rates are for 10 Pa of the vapour in 100 Pa of N2, and are forward ones alone, so less is lost where the products rejoin. Surfaces, chains and routes of several steps aren't counted, and can be far faster. Against 5 measured rates of silanes' and aluminium alkyls' eliminations at high pressure, the rates were off by a mean factor of 18.1 in ωB97M-V, 19.8 in PBE0-D3(BJ) and 86.0 in r²SCAN-D4. As free-energy barriers, in ωB97M-V, 8 differences between them of over 0.2 eV (0.68 on average) were 29% off, and 100% had the right sign. So ωB97M-V missed our pass mark (tenfold, with differences under 50% off and 85% right in sign). No transition metal's rate was checked, nor the slowing at low pressure. These rates aren't in the simulation.", "[Cu(iPr-amd)]2": {"fastest_at_400_°C": "Cu(iPr-amd) → CuH + CH3CH(CH3)NC(CH3)NC(CH3)CH3", "doubts": ["These are the rates of the route through single Cu(iPr-amd) alone, and neither the vapour's rate nor a ceiling on it: at 300 °C it's mostly oligomers, which may decompose far faster by themselves."], "log10 of the calculated channels' forward rate per second at 200, 300 and 400 °C": {"ωB97M-V": [-9.6, -4.2, -0.9], "PBE0-D3(BJ)": [-11.1, -5.0, -1.5], "r²SCAN-D4": [-12.3, -6.6, -3.1], "ωB97M(2)": [-13.4, -6.9, -2.8]}, "notes_on_the_results": {"doubts": ["The splitting of Cu2(iPr-amd)2 isn't counted as decomposition. In ωB97M-V, under 0.1% of the formula units in 10 Pa are single Cu(iPr-amd) at 100 °C, and under 0.1% at 400 °C. The total lacks their reactions with each other, and the oligomers' own channels."]}}, "O3": {"fastest_at_400_°C": "O3 → O2 + O", "log10 of a ceiling on the calculated channels' forward rate per second at 200, 300 and 400 °C": {"ωB97M-V": [0.5, 1.8, 2.7], "PBE0-D3(BJ)": [0.5, 1.8, 2.7], "r²SCAN-D4": [-1.4, 0.2, 1.4], "ωB97M(2)": [0.3, 1.6, 2.5], "CCSD(T)": [-1.6, 0.1, 1.3]}}}}, "simulated_growth": {"about": "Simulated every 25 °C. Growth is the metal's atoms a nm² in the last cycle, and counts from 0.15. It's unlimited, as in chemical vapour deposition, if it's over 30 or if a dose of the precursor by itself still deposits over a quarter as much after 200 to 1,900 s of it, on the shared steps, which lack any traps or routes that this cycle's add. That deposit may then still be changing, by tenfold or more. What one reactant deposits otherwise is named at about that share, and etching is a net loss of the metal. Such rates assume an endless supply of gas. Self-limited growth needn't be saturated, since the cycle may clear the residues that stop a reactant by itself. A window is where growth is self-limited, the metal's share of the deposit is within 9 at.% of the film's, the precursor doesn't go on depositing with its residues, and no foreign solid is named. One is named only if it's favoured at the end of every dose (in unlimited growth, of the precursor's), among the elements and the incomplete set of compounds, nearly all binary, that were calculated. The face also has to hold over one atom a nm² of each of its foreign elements, even if only in whole ligands, so a solid may be favoured within a window too. Of several, the one that gains most for each of its atoms is named, though another may be more stable. All four functionals put every checked deposition from a halide, a carbonyl or RuO4 too far uphill, by about half of its enthalpy's mean size, so a lack of growth, or etching, may be false even where they agree.", "doubt": "With O2 or O3 alone, all 12 checked published processes of Co, Cu, Ni and W gave oxides, which can't grow in these cycles, so the growth of metallic Cu is probably false. As the precursor lands, a ligand already lets go of much of its hold on the metal, so its binding includes that, and its first barriers aren't those of the whole molecule. Whether a search finds such a form is partly chance, and can make similar precursors' binding differ by over 2 eV. The precursor's carbon has no sink in the model's main runs, so any that stays shuts the face, and limits the growth by assumption. A lack of deposition by the precursor alone, or a window's upper end, is therefore no sign that it's stable. In the other limit, if its carbon can also become graphite with no barrier, which may be too easy, the precursor alone first goes on depositing at 50 °C in rev-vdW-DF2. Only bare C atoms and chains become graphite, so any other fragments can jam the face, and delay that by over 100 K. CuO leaves as fast as its vapour pressure in the model allows at 600 to 650 °C in RPBE. That rate is an upper bound, and the pressure can be several powers of ten off, so any etching, onset or end of growth there is unsure. Near or below the simulated amounts of O*, DFT's layers rebuild the face or react, so their saturation is unsure, and a real face may go on reacting.", "rev-vdW-DF2": {"outcomes": {"50 to 150 °C": "no growth of Cu, with solid CuO favoured", "175 °C": "unlimited growth, with solid C favoured", "200 to 250 °C": "unlimited growth", "275 to 650 °C": "unlimited growth, with solid C favoured"}, "°C": [100, 150, 200, 250, 300, 350, 400], "Cu in a cycle": [0, 0, 170, 830, 2900, 7900, 15000], "Cu from the precursor alone, with no sink for its carbon": [5.0, 32, 250, 1200, 4300, 12000, 21000], "Cu from the precursor alone, if its residues can form solids, and its carbon graphite, with no barrier": [5.0, 32, 250, 1200, 4300, 12000, 21000], "C left in broken ligands by its first dose": [4.0, 13, 1.1, 0.5, 0.12, 0.018, 0.015], "at_150_°C_where_the_cycles_give_no_growth": {"left_on_each_nm2": {"O*": 9.6, "CuO(iPr-amd)*": 1.6}, "most_limiting_step": "The face is still slowly filling with C and N, of which the doses remove less than they bring."}}, "r²SCAN+rVV10": {"outcomes": {"50 to 200 °C": "no growth of Cu, with solid CuO favoured", "225 to 250 °C": "unlimited growth, with solid C favoured", "275 °C": "unlimited growth", "300 to 650 °C": "unlimited growth, with solid C favoured"}, "°C": [100, 150, 200, 250, 300, 350, 400], "Cu in a cycle": [0, 0, 0, 3000, 80000, 210000, 200000], "Cu from the precursor alone, with no sink for its carbon": [5.7, 550, 5900, 31000, 110000, 210000, 200000], "Cu from the precursor alone, if its residues can form solids, and its carbon graphite, with no barrier": [5.7, 550, 5900, 31000, 110000, 210000, 200000], "C left in broken ligands by its first dose": [11, 10, 10, 10, 4.0, 2.3, 2.2], "at_200_°C_where_the_cycles_give_no_growth": {"left_on_each_nm2": {"O*": 9.9, "CuO(iPr-amd)*": 1.6}}}, "optB88-vdW": {"outcomes": {"50 to 150 °C": "no growth of Cu, with solid CuO favoured", "175 to 200 °C": "unlimited growth, with solid C favoured", "225 to 325 °C": "unlimited growth", "350 to 650 °C": "unlimited growth, with solid C favoured"}, "°C": [100, 150, 200, 250, 300, 350, 400], "Cu in a cycle": [0, 0, 280, 1500, 5400, 14000, 35000], "Cu from the precursor alone, with no sink for its carbon": [11, 61, 430, 2200, 8400, 24000, 55000], "Cu from the precursor alone, if its residues can form solids, and its carbon graphite, with no barrier": [11, 61, 430, 2200, 8400, 24000, 55000], "C left in broken ligands by its first dose": [2.7, 9.6, 1.2, 0.52, 0.43, 0.065, 0.022], "at_150_°C_where_the_cycles_give_no_growth": {"left_on_each_nm2": {"O*": 9.6, "CuO(iPr-amd)*": 1.5}}}, "RPBE": {"outcomes": {"50 to 250 °C": "no growth of Cu, with solid CuO favoured", "275 to 375 °C": "no growth of Cu, with solid Cu2O favoured", "400 to 450 °C": "no growth of Cu", "475 to 625 °C": "no growth of Cu, with solid C favoured", "650 °C": "etching, with solid C favoured"}, "°C": [100, 150, 200, 250, 300, 350, 400], "Cu in a cycle": [0, 0, 0, 0, 0, 0, 0], "Cu from the precursor alone, with no sink for its carbon": [0, 0, 0, 0, 0, 0, 0], "Cu from the precursor alone, if its residues can form solids, and its carbon graphite, with no barrier": [0, 0, 0, 0, 0, 0, 0], "C left in broken ligands by its first dose": [0, 0, 0, 0, 0.013, 0.092, 0.44], "at_400_°C_where_the_cycles_give_no_growth": {"left_on_each_nm2": {"O*": 6.7, "Cu(CH3CH(CH3)NC(CH3)NC(CH3)CH3)*": 1.6}, "most_limiting_step": "The face is still slowly filling with C and N, of which the doses remove less than they bring."}}, "rev-vdW-DF2, if every adsorbate crowds every other": {"50 to 375 °C": "no growth of Cu, with solid CuO favoured", "400 to 475 °C": "no growth of Cu, with solid Cu2O favoured", "500 to 650 °C": "unlimited growth, with solid C favoured"}}, "one_simulated_cycle": {"about": "Cycle 100 of rev-vdW-DF2's simulation at 175 °C, on each nm². Only the largest amounts are given.", "doses": [{"dose": "[Cu(iPr-amd)]2", "gases_given_off_less_taken_up": {"CH3CH(CH3)NC(CH3)NC(CH3)CH3(g)": 28, "[Cu(iPr-amd)]2(g)": -23, "HiPr-amd(g)": 18, "H2O(g)": 5.6, "H2(g)": 1.7, "CH3C(CH3)O(g)": 1.1, "CH3CN(g)": 0.51}, "left_after_its_purge": {"Cu(CH3CH(CH3)NC(CH3)NC(CH3)CH3)*": 0.91, "CH3C(N)N*": 0.57, "CH3C(O)O*": 0.21, "N*": 0.2, "CH3C(CH)NC(CH3)O*": 0.14}}, {"dose": "O3", "gases_given_off_less_taken_up": {"O2(g)": 3800000, "O3(g)": -2600000, "CO2(g)": 2.6, "H2O(g)": 2.0, "NO(g)": 2.0, "HCHO(g)": 1.9, "CH3C(CH3)O(g)": 0.091}, "left_after_its_purge": {"O*": 8.2, "Cu(CH3CH(CH3)NC(CH3)NC(CH3)CH3)*": 0.58, "N*": 0.18}}]}, "simulated_window_up_to_400_°C": {"rev-vdW-DF2": "none", "r²SCAN+rVV10": "none", "optB88-vdW": "none", "RPBE": "none", "agreement": "No functional has one.", "rev-vdW-DF2, if every adsorbate crowds every other": "none"}}